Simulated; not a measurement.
{"formula": "Nb3Sb(PO4)6", "space_group": "R3", "property": "refractive index and optical absorption", "method": {"name": "r²SCAN by independent particles, moved to HSE06's gap, without excitons, local fields, phonons or spin–orbit coupling", "program": "dft", "known_error": "In our tests on 54 crystals with direct gaps over 1.2 eV, it missed the refractive index measured below the gap by 3% on average, while Abbe numbers were about a quarter too high, and absorption near the edge was often only half the measured."}, "notes": ["If p, d or f levels of Sb form a band edge, spin–orbit coupling mixes them, which can brighten a weak or forbidden transition, though not one that parity forbids.", "The onsets share the error of HSE06's gap. In our tests on 25 oxides of early transition metals to which it gave 2 to 4 eV, HSE06 missed the measured gap, mostly an edge of absorption, by 0.4 eV on average, and was usually too wide.", "Coordinates of k are in the reciprocal axes of the conventional cell.", "The remaining notes are on the crystal's structure and ground state.", "The gap in r²SCAN is typically 20 to 30% too narrow, by our tests."], "values": {"refractive_index_at_long_wavelengths": 1.85, "electronic_permittivity": 3.44, "refractive_index_at_589_nm": 1.93, "refractive_index_at_589_nm_by_polarisation": {"across c": 1.94, "along c": 1.92}, "birefringence_at_long_wavelengths": 0.019, "birefringence_at_589_nm": 0.023, "abbe_number": 11, "onset_of_direct_absorption_at_1_per_μm_eV": 2.82, "onset_above_band_gap_eV": 0.05, "onset_of_direct_absorption_at_10_per_μm_eV": 3.43, "direct_absorption_at_589_nm_per_μm": 0, "efficiency_of_an_ideal_solar_cell_0.5_μm_thick_by_direct_absorption_percent": 5.8}, "structure": {"cell": {"a": 8.743, "c": 22.339}, "sites": [["Nb", "3a", 0, 0, 0], ["Nb", "3a", 0, 0, 0.2188], ["Nb", "3a", 0, 0, 0.4984], ["Sb", "3a", 0, 0, 0.7199], ["P", "9b", 0.0005, 0.2842, 0.608], ["P", "9b", 0.024, 0.7451, 0.1081], ["O", "9b", 0.0195, 0.1949, 0.5511], ["O", "9b", 0.0456, 0.851, 0.1655], ["O", "9b", 0.0772, 0.8702, 0.0534], ["O", "9b", 0.0866, 0.8262, 0.7698], ["O", "9b", 0.149, 0.4656, 0.9306], ["O", "9b", 0.1746, 0.4441, 0.3268], ["O", "9b", 0.1642, 0.6868, 0.1142], ["O", "9b", 0.1824, 0.4525, 0.6195]], "relaxed_in": "r²SCAN", "starting_structure": "a calculated one from the Alexandria database"}, "ground_state": {"method": "r²SCAN", "program": "dft", "energy_above_hull_meV_per_atom": 0, "magnetic_order": "none"}, "notes_on_the_results": {"notes": ["Every transition is moved up by 0.80 eV, which makes the least direct gap 2.78 eV, as in HSE06. That is also its band gap.", "The transition across r²SCAN's least direct gap, at the zone-boundary point k = (0, 0, 1.5), is weak: its Kane energy 2|p|²/m is 0.03 eV, as a mean over polarisations (0.00 across c and 0.09 along c). The first transition at that point whose mean Kane energy is 1 eV or more lies 2.54 eV higher.", "The polarisations' onsets lie close together: their spread, from where one reaches 1 per μm to where all do, is 0.03 eV.", "Up to 10 eV, the mean ε₂, smoothed, has peaks of 0.69 at 3.0 eV, 1.4 at 3.5 eV, 4.4 at 5.2 eV and 3.5 at 6.6 eV.", "Sunlight (AM1.5G) offers 3.3 mA/cm² above the band gap of 2.78 eV, of which a film 500 nm thick on a mirror, with no reflection at its front, absorbs 2.5. With only the radiative loss of a perfect absorber with that gap, a film's efficiency would be 5.8%."]}, "run_times": {"this_property": ["HSE06 single point with band energies (34 atoms, 25 k-points, bands at 4 k-points): 1.9 min on 16 vCPUs (AMD EPYC).", "r²SCAN single point with independent-particle optics, 2 runs (34 atoms, 50 k-points): 29 s (1 k-point for the optics, 64 empty bands) and 4.2 min (119 empty bands) on 16 vCPUs (AMD EPYC).", "Together these used 1.7 vCPU-hours."]}}